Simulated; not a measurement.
{"formula": "ScNi4P3", "space_group": "P4/mmm", "property": "Bader charges", "method": {"name": "r²SCAN, with Bader's analysis of the density", "program": "our DFT code", "known_error": "In our tests on over 100 crystals, our DFT code's and VASP's mean charges of an element differed by 0.01 e in the median, and by about 0.3 e at most, in perchlorates, where our DFT code's match a calculation with all the electrons."}, "notes": ["Sites are numbered by element in the order of the structure's list, and are given only where an element's atoms differ by 0.05 e or more.", "A Bader charge is not an oxidation state: in a salt it's usually smaller, and in an alloy it also counts how the atoms share the space.", "Our own script averages the atoms' charges, and gives any maximum of the density on a bond between two like atoms of a non-metal or metalloid to those atoms.", "Electrons between the atoms, as in an electride, count as an atom's unless the density has a maximum there."], "structure": {"cell": {"a": 3.727, "c": 7.171}, "sites": [["Sc", "1a", 0, 0, 0], ["Ni", "4i", 0, 0.5, 0.319], ["P", "1b", 0, 0, 0.5], ["P", "2h", 0.5, 0.5, 0.153]], "relaxed_in": "r²SCAN", "starting_structure": "a calculated one from the Alexandria database"}, "values": {"mean_charges_e": {"Sc": 1.62, "Ni": 0.07, "P": -0.64}, "charges_of_unlike_sites_e": {"P1": -0.46, "P2": -0.73}, "mean_basin_volumes_Å3": {"Sc": 10.4, "Ni": 11.0, "P": 15.0}}, "ground_state": {"method": "r²SCAN", "program": "our DFT code", "energy_above_hull_meV_per_atom": 22, "magnetic_order": "none"}, "run_times": {"this_property": ["Our DFT code, r²SCAN single point with Bader charges (8 atoms, 968 k-points): 29 s on 4 vCPUs (AMD EPYC)."]}}